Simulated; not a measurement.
{"material": "amorphous SiO₂/largely crystalline HfO₂ with an oxide layer of 75% Ge and 25% Pa", "family": "dipole layers between amorphous silica and largely crystalline hafnia", "design": {"dopant": "Pa", "codopant": "Ge", "share": 75}, "added_cations_1e14_per_cm2": {"Ge": 5.44, "Pa": 1.81}, "method": "Learned potentials made this structure. NEP89 quenched the two films, and PET-MAD relaxed them, and then, with every mass set to 25 u, melted the middle of the stack at 5000 K, held it at 3200 K for 4.5 ps, cooled it to 1400 K in 9 ps and then to 100 K, and relaxed it. r²SCAN at 500 eV (PAW, Γ point, dipole correction) then relaxed it for up to 12 steps, towards 0.12 eV/Å. Atoms tagged 0 stayed where the potentials put them, and those tagged 2 moved as one body. The undoped stacks' and crystalline oxides' values were calculated beforehand in the DFT code, with the same PAW files. A threshold shift is the vacuum step of a blank, which is the same stack with a layer of HfO₂, less this stack's.", "check_against_measurements": "This method missed its check: for six elements, differences between mean shifts were 0.32 V off, where 0.25 was allowed and predicting no change gives 0.44. That supports a large change's direction, and not its size. The other quantities are unchecked. No measured shift was compared for Ge. No measured shift was compared for Pa.", "limits": "There is no silicon channel, gate metal or fixed charge, and the layer was put at the interface by hand. The potentials have no explicit long-range electrostatics. PET-MAD's energies favour large dipoles more than r²SCAN's do, so it probably exaggerates differences between layers. The slab's free faces can set its gap. The melt's height is fixed by an assumed volume for each oxide, which the added thickness mostly repeats.", "note": "This is one small glass. Its step scatters from glass to glass by 0.6 to 1.2 V, depending on the layer, so only the mean of many is a prediction. A state's shares are as the DFT code divides it among the atoms, and another division would give other shares.", "zero_of_the_shifts": "The blank only adds HfO₂ to HfO₂, which should shift nothing, yet its vacuum step lies 0.26 ± 0.05 V from that of the stack with no layer, for an unknown cause. So the zero of these shifts is unsure by about that much, and those from the blank were mostly more negative than the measured ones. This layer's mean shift is negative from the blank and positive from the stack with no layer, so the calculation doesn't show which way it moves a threshold.", "threshold_shift_of_all_cells_V": {"mean": -0.126, "standard_error": 0.066, "cells": 125, "mean_from_the_stack_with_no_layer": 0.135}, "r2SCAN": {"vacuum_step_hafnia_less_silica_eV": -0.994, "slab_gap_eV": 3.177, "highest_filled_state_shares": {"O": 0.94, "Si": 0.01, "Hf": 0.04, "Pa": 0.01, "Ge": 0.0}, "lowest_empty_state_shares": {"O": 0.11, "Si": 0.0, "Hf": 0.01, "Pa": 0.88, "Ge": 0.0}, "threshold_shift_V": -0.614, "largest_force_left_eV_per_angstrom": 0.109, "dopants": {"Ge": {"effective_coordination_number": 3.97, "oxygen_bond_angstrom": 1.753, "share_of_its_oxygens_on_Si": 0.27, "share_of_its_oxygens_on_Hf": 0.64}, "Pa": {"effective_coordination_number": 6.37, "oxygen_bond_angstrom": 2.204, "share_of_its_oxygens_on_Si": 0.08, "share_of_its_oxygens_on_Hf": 0.83}}, "Si_O_Si_bridges": 42, "oxygens_on_one_Si": 11, "O_O_bonds": 0}, "structure_from_the_learned_potentials": {"cell_angstrom": [10.5, 10.5, 29.0], "elements": "O O O Si O Si O Si O O O Si Si O Si O Si O O Si O O O Si Si O O O Si Si O Si O Si O Si O Si O Si O O Si O Si O O O O Si O O O O O O O O O O Si O Si O Si O O O O O Si O Hf Hf O Hf O O O O O O Hf O Hf Hf O Hf O Hf O O O O O Hf Hf Hf O O Hf O Hf O O O O Hf Hf O O O Hf O O O Hf O O Hf O O O Hf O O O O O O Hf O Hf O O O Hf O O Hf O O Hf O Pa O O O O Ge O O Ge O O O O Pa Ge Ge O O O Ge O O Ge O O", "tags": "1110100110100011111010010000001110010101011001001011010100111100100011102221121221221211112211121112121211212121221211222122212121112122121212211111111111111111111111111", "positions_angstrom": [[2.754, 5.792, 9.795], [8.74, 0.869, 13.852], [2.577, 9.26, 9.66], [3.048, 6.274, 8.318], [5.768, 5.931, 9.714], [3.704, 4.766, 5.852], [3.866, 1.414, 7.363], [3.545, 10.099, 10.666], [7.356, 1.097, 15.93], [5.513, 8.206, 5.238], [7.523, 1.925, 11.773], [8.765, 9.824, 6.171], [5.03, 0.634, 8.18], [2.208, 0.648, 5.414], [5.333, 9.198, 13.018], [6.481, 8.194, 12.444], [5.647, 7.293, 8.848], [8.367, 9.425, 11.185], [8.738, 1.542, 9.569], [8.962, 6.721, 6.362], [0.071, 7.371, 16.517], [8.94, 5.704, 7.641], [10.147, 10.12, 5.326], [2.376, 5.853, 11.358], [7.987, 1.631, 8.157], [7.657, 6.452, 5.391], [0.04, 3.918, 8.799], [5.44, 9.821, 7.288], [5.764, 9.775, 5.681], [8.961, 4.293, 8.438], [2.527, 0.579, 11.529], [7.297, 8.207, 11.073], [1.228, 0.963, 9.278], [3.611, 1.467, 5.763], [2.461, 5.691, 5.25], [7.037, 5.415, 10.578], [8.666, 0.412, 7.36], [1.363, 1.399, 10.81], [1.766, 6.825, 7.496], [1.238, 9.863, 8.995], [6.324, 6.992, 7.435], [7.961, 4.426, 9.688], [8.729, 0.268, 15.319], [6.371, 1.542, 8.23], [6.106, 6.777, 5.83], [10.28, 0.864, 11.436], [8.414, 3.063, 7.508], [5.112, 5.533, 5.427], [4.312, 9.246, 11.739], [1.471, 6.856, 5.887], [6.383, 8.453, 9.727], [4.647, 8.537, 14.272], [4.819, 0.511, 5.086], [3.406, 4.881, 12.13], [8.879, 8.308, 6.767], [4.551, 0.408, 9.694], [3.632, 4.993, 7.473], [3.628, 3.132, 5.44], [2.335, 7.325, 12.024], [7.573, 3.484, 14.741], [9.942, 9.637, 11.284], [7.961, 6.729, 10.918], [1.202, 9.896, 5.833], [1.726, 8.403, 5.353], [8.917, 1.98, 11.088], [1.096, 9.805, 7.437], [4.09, 7.516, 8.516], [7.354, 10.024, 5.354], [9.676, 3.37, 11.304], [1.608, 2.959, 10.819], [0.407, 3.998, 10.448], [10.402, 6.494, 5.62], [4.098, 9.313, 23.48], [9.355, 9.308, 23.492], [5.245, 0.56, 23.914], [2.911, 9.232, 19.584], [1.492, 9.148, 18.073], [0.319, 2.308, 22.096], [8.397, 9.164, 15.278], [5.57, 5.812, 22.095], [5.241, 4.063, 23.909], [6.411, 9.458, 18.383], [4.094, 5.809, 23.479], [8.101, 2.308, 21.909], [3.551, 8.153, 15.808], [1.436, 0.56, 22.378], [7.107, 4.049, 20.144], [6.358, 5.643, 15.671], [4.005, 2.821, 18.135], [5.426, 4.08, 18.655], [0.322, 9.31, 22.097], [8.096, 5.812, 21.908], [1.758, 0.582, 20.128], [1.674, 4.046, 20.129], [10.06, 2.548, 19.581], [1.431, 7.559, 22.374], [0.203, 7.522, 18.757], [2.966, 2.4, 19.703], [4.29, 5.738, 18.289], [2.805, 0.565, 23.853], [6.855, 1.82, 13.602], [10.498, 7.554, 23.907], [2.983, 5.799, 19.799], [5.24, 7.56, 23.911], [1.598, 2.226, 17.942], [6.924, 0.511, 20.36], [8.059, 0.56, 23.871], [5.447, 7.526, 18.429], [4.095, 2.309, 23.482], [4.129, 7.625, 19.987], [2.844, 5.806, 21.89], [2.677, 6.399, 15.738], [1.432, 4.058, 22.375], [2.85, 9.321, 21.892], [0.466, 6.568, 13.925], [5.576, 9.313, 22.1], [8.136, 2.24, 19.668], [4.188, 0.478, 19.566], [2.801, 4.061, 23.848], [9.353, 2.306, 23.492], [0.316, 5.807, 22.092], [10.182, 9.487, 19.64], [8.056, 7.56, 23.865], [6.686, 4.06, 22.391], [10.498, 4.057, 23.91], [4.213, 4.088, 20.294], [2.848, 2.308, 21.891], [6.049, 3.881, 16.655], [2.802, 7.562, 23.843], [6.405, 2.052, 18.425], [8.194, 9.211, 19.731], [6.805, 7.601, 20.186], [9.35, 5.806, 23.491], [3.92, 8.826, 17.733], [8.055, 4.059, 23.865], [8.105, 9.318, 21.909], [8.023, 5.963, 19.787], [0.002, 0.557, 23.912], [1.648, 7.59, 20.249], [6.69, 0.561, 22.394], [8.607, 0.524, 18.664], [5.575, 2.31, 22.101], [6.685, 7.561, 22.392], [9.329, 7.421, 20.279], [0.372, 4.008, 18.078], [8.667, 8.114, 17.942], [1.566, 5.942, 18.321], [8.63, 3.145, 17.64], [5.88, 0.136, 13.402], [0.981, 6.14, 15.538], [0.131, 8.989, 12.541], [0.816, 5.345, 11.214], [8.846, 7.791, 16.218], [5.098, 2.827, 13.317], [5.264, 5.591, 14.095], [5.417, 7.234, 16.379], [6.77, 5.876, 18.212], [0.266, 0.502, 18.301], [7.484, 2.833, 16.362], [4.969, 4.458, 12.822], [10.014, 0.498, 16.279], [2.021, 8.846, 14.626], [6.422, 4.646, 11.82], [5.793, 0.49, 18.921], [0.022, 9.212, 9.84], [0.507, 4.553, 16.018], [1.33, 7.978, 13.314], [9.581, 5.584, 18.607], [8.175, 6.374, 15.531]]}, "structure_after_r2SCAN": {"cell_angstrom": [10.5, 10.5, 29.0], "elements": "O O O Si O Si O Si O O O Si Si O Si O Si O O Si O O O Si Si O O O Si Si O Si O Si O Si O Si O Si O O Si O Si O O O O Si O O O O O O O O O O Si O Si O Si O O O O O Si O Hf Hf O Hf O O O O O O Hf O Hf Hf O Hf O Hf O O O O O Hf Hf Hf O O Hf O Hf O O O O Hf Hf O O O Hf O O O Hf O O Hf O O O Hf O O O O O O Hf O Hf O O O Hf O O Hf O O Hf O Pa O O O O Ge O O Ge O O O O Pa Ge Ge O O O Ge O O Ge O O", "tags": "1110100110100011111010010000001110010101011001001011010100111100100011102221121221221211112211121112121211212121221211222122212121112122121212211111111111111111111111111", "positions_angstrom": [[2.708, 5.85, 9.806], [8.505, 0.59, 14.123], [2.51, 9.192, 9.684], [3.048, 6.274, 8.318], [5.763, 5.867, 9.685], [3.704, 4.766, 5.852], [3.866, 1.414, 7.363], [3.513, 10.012, 10.676], [6.912, 0.675, 16.093], [5.513, 8.206, 5.238], [7.563, 1.748, 11.939], [8.765, 9.824, 6.171], [5.03, 0.634, 8.18], [2.208, 0.648, 5.414], [5.134, 8.987, 13.127], [6.352, 8.079, 12.514], [5.641, 7.255, 8.858], [8.3, 9.333, 11.264], [8.662, 1.497, 9.604], [8.962, 6.721, 6.362], [-0.381, 6.969, 16.716], [8.94, 5.704, 7.641], [10.147, 10.12, 5.326], [2.333, 5.748, 11.37], [7.987, 1.631, 8.157], [7.657, 6.452, 5.391], [0.04, 3.918, 8.799], [5.44, 9.821, 7.288], [5.764, 9.775, 5.681], [8.961, 4.293, 8.438], [2.513, 0.517, 11.535], [7.206, 8.133, 11.164], [1.146, 0.887, 9.322], [3.611, 1.467, 5.763], [2.461, 5.691, 5.25], [7.004, 5.356, 10.596], [8.666, 0.412, 7.36], [1.315, 1.306, 10.853], [1.766, 6.825, 7.496], [1.178, 9.796, 9.006], [6.324, 6.992, 7.435], [7.976, 4.415, 9.702], [8.34, -0.088, 15.548], [6.371, 1.542, 8.23], [6.106, 6.777, 5.83], [10.232, 0.739, 11.485], [8.414, 3.063, 7.508], [5.112, 5.533, 5.427], [4.199, 9.114, 11.776], [1.471, 6.856, 5.887], [6.343, 8.393, 9.784], [4.43, 8.285, 14.367], [4.819, 0.511, 5.086], [3.389, 4.721, 12.015], [8.879, 8.308, 6.767], [4.528, 0.312, 9.683], [3.632, 4.993, 7.473], [3.628, 3.132, 5.44], [2.235, 7.106, 12.239], [7.147, 3.154, 15.068], [9.883, 9.5, 11.307], [7.894, 6.668, 10.998], [1.202, 9.896, 5.833], [1.726, 8.403, 5.353], [8.881, 1.869, 11.134], [1.096, 9.805, 7.437], [4.09, 7.516, 8.516], [7.354, 10.024, 5.354], [9.635, 3.267, 11.309], [1.553, 2.866, 10.833], [0.362, 3.906, 10.452], [10.402, 6.494, 5.62], [3.485, 8.781, 23.738], [8.742, 8.776, 23.75], [4.632, 0.028, 24.172], [2.348, 8.717, 19.832], [0.912, 8.685, 18.388], [-0.294, 1.776, 22.354], [8.045, 8.804, 15.439], [4.957, 5.28, 22.353], [4.628, 3.53, 24.168], [5.834, 8.939, 18.629], [3.481, 5.277, 23.738], [7.488, 1.776, 22.168], [3.27, 7.777, 15.904], [0.823, 0.028, 22.636], [6.486, 3.525, 20.388], [5.974, 5.14, 15.869], [3.43, 2.26, 18.384], [4.82, 3.552, 18.874], [-0.292, 8.777, 22.355], [7.483, 5.279, 22.167], [1.188, 0.072, 20.396], [1.065, 3.55, 20.344], [9.472, 2.013, 19.798], [0.818, 7.026, 22.632], [-0.368, 7.037, 19.006], [2.36, 1.896, 19.953], [3.72, 5.22, 18.533], [2.192, 0.032, 24.111], [6.694, 1.571, 13.692], [9.885, 7.022, 24.166], [2.398, 5.298, 20.05], [4.627, 7.028, 24.169], [0.981, 1.786, 18.245], [6.315, 0.005, 20.609], [7.446, 0.028, 24.129], [4.874, 6.99, 18.627], [3.482, 1.777, 23.74], [3.545, 7.117, 20.198], [2.231, 5.274, 22.149], [2.27, 6.069, 15.891], [0.819, 3.526, 22.633], [2.236, 8.788, 22.151], [0.136, 6.318, 14.054], [4.963, 8.781, 22.359], [7.55, 1.735, 19.922], [3.611, -0.045, 19.816], [2.188, 3.529, 24.107], [8.74, 1.773, 23.75], [-0.297, 5.275, 22.35], [9.589, 8.984, 19.942], [7.442, 7.028, 24.124], [6.073, 3.528, 22.65], [9.885, 3.525, 24.168], [3.615, 3.565, 20.524], [2.235, 1.775, 22.15], [5.446, 3.377, 16.851], [2.189, 7.03, 24.101], [5.847, 1.523, 18.628], [7.606, 8.693, 19.985], [6.204, 7.058, 20.408], [8.737, 5.274, 23.749], [3.373, 8.309, 17.899], [7.442, 3.527, 24.124], [7.492, 8.785, 22.168], [7.429, 5.43, 20.033], [-0.611, 0.025, 24.171], [1.057, 7.063, 20.512], [6.077, 0.029, 22.653], [8.041, 0.023, 18.928], [4.962, 1.778, 22.36], [6.072, 7.029, 22.65], [8.709, 6.91, 20.503], [-0.192, 3.568, 18.263], [8.18, 7.71, 18.129], [0.998, 5.447, 18.56], [8.048, 2.72, 17.909], [5.67, -0.07, 13.532], [0.572, 5.806, 15.692], [0.068, 8.788, 12.529], [0.775, 5.25, 11.207], [8.405, 7.422, 16.407], [5.036, 2.606, 13.131], [5.058, 5.244, 14.188], [4.958, 6.717, 16.561], [6.233, 5.357, 18.413], [-0.317, 0.025, 18.642], [6.905, 2.363, 16.635], [4.906, 4.269, 12.767], [9.547, 0.139, 16.596], [1.745, 8.529, 14.777], [6.376, 4.572, 11.825], [5.216, -0.028, 19.159], [-0.056, 9.137, 9.833], [0.069, 4.229, 16.232], [1.085, 7.682, 13.439], [9.03, 5.094, 18.874], [7.721, 6.004, 15.748]]}, "run_times": ["melt and quench of 2 cells with the learned potential PET-MAD, 64 runs (169 atoms): 3,075 to 6,263 s each on 4 vCPUs (AMD EPYC, Intel Xeon).", "r²SCAN relaxation, 128 runs (169 atoms): 196 to 2,552 s each on 16 vCPUs (AMD EPYC, Intel Xeon).", "HSE06 single point, 4 runs (169 atoms): 433 to 587 s each on 16 vCPUs (AMD EPYC)."]}